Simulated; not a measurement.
{"series": "Exchange of X in GaMe2X with HF, in the gas", "what_changes": "the ligand X", "about": "These values are gathered from the members' own records, and the series may have further members that aren't given here. A pair of members is compared in the methods that have both. The methods disagree on it if two put it in opposite orders, each by more than any stated margin, and it's otherwise too close to tell if one is within that margin. Signs are counted likewise. A percentage is null where the mean size is within the margin. Agreement between methods doesn't show that they're right.", "quantities": [{"quantity": "the reaction's enthalpy at 298 K, in kJ/mol", "methods_and_checks": ["Single points, in Gaussian bases, on PBE0-D3(BJ) structures, with shared vibrational and spin–orbit terms. CCSD(T) is in a triple-zeta basis, with MP2's correction to quadruple zeta. A member may never have been made. The check that follows covers only the members that are marked as within it. On 30 measured exchange enthalpies (nearly all the mean, per ligand, of replacing all of a centre's halides, methyls or hydrides with HF or water), ωB97M-V is off by a mean of 5 kJ/mol (11%), and passes the marks that were set beforehand."], "members": [{"member": "GaMe3 (X = Me)", "note": "It's within the check.", "ωB97M-V": -123.7, "PBE0-D3(BJ)": -119.4, "r²SCAN-D4": -131.9, "ωB97M(2)": -125.5, "CCSD(T)": -119.4}, {"member": "GaMe2Cl (X = Cl)", "note": "It's within the check.", "ωB97M-V": 25.0, "PBE0-D3(BJ)": 30.5, "r²SCAN-D4": 23.0, "ωB97M(2)": 24.4, "CCSD(T)": 27.7}, {"member": "GaMe2(OiPr) (X = OiPr, isopropoxo)", "ωB97M-V": -37.8, "PBE0-D3(BJ)": -36.8, "r²SCAN-D4": -39.0, "ωB97M(2)": -34.2, "CCSD(T)": -28.6}], "agreement": {"margin": 4.0, "all methods": {"on_each_member's_sign": {"agree": 3, "disagree": 0}, "on_each_pair's_order": {"agree": 3, "disagree": 0}}, "PBE0-D3(BJ) against ωB97M-V": {"on_each_member's_sign": {"agree": 3, "disagree": 0}, "on_each_pair's_order": {"agree": 3, "disagree": 0}, "mean_difference": 3.6, "mean_absolute_difference_as_percent_of_the_mean_size": 5.8, "mean_absolute_difference_in_changes_between_members_as_percent_of_their_mean_size": 3.0}, "r²SCAN-D4 against ωB97M-V": {"on_each_member's_sign": {"agree": 3, "disagree": 0}, "on_each_pair's_order": {"agree": 3, "disagree": 0}, "mean_difference": -3.8, "mean_absolute_difference_as_percent_of_the_mean_size": 6.1, "mean_absolute_difference_in_changes_between_members_as_percent_of_their_mean_size": 4.7}, "ωB97M(2) against ωB97M-V": {"on_each_member's_sign": {"agree": 3, "disagree": 0}, "on_each_pair's_order": {"agree": 3, "disagree": 0}, "mean_difference": 0.4, "mean_absolute_difference_as_percent_of_the_mean_size": 3.2, "mean_absolute_difference_in_changes_between_members_as_percent_of_their_mean_size": 3.6}, "CCSD(T) against ωB97M-V": {"on_each_member's_sign": {"agree": 3, "disagree": 0}, "on_each_pair's_order": {"agree": 3, "disagree": 0}, "mean_difference": 5.4, "mean_absolute_difference_as_percent_of_the_mean_size": 8.7, "mean_absolute_difference_in_changes_between_members_as_percent_of_their_mean_size": 4.4}}}, {"quantity": "the saddle point's enthalpy over the separate reactants at 298 K, in kJ/mol", "methods_and_checks": ["Single points, in Gaussian bases, on PBE0-D3(BJ) structures, with shared vibrational and spin–orbit terms. CCSD(T) is in a triple-zeta basis, with MP2's correction to quadruple zeta. A member may never have been made. The check that follows covers only the members that are marked as within it. A check on 9 measured activation energies (of β-hydride elimination from alkyls of B, Al and Ga, and of the decay of SiH4, Si2H6 and GeH4) missed its marks, as only 5 gave a saddle in PBE0. With ωB97M-V added for such saddles, 9 of the same cases give one, and ωB97M-V is off by a mean of 10 kJ/mol (6.3%), and most on Si2H6, whose saddle lies under its products. Its changes between like molecules are 83% off, and too few are clear for a verdict. Any complex of the two reactants isn't calculated here. Where a Lewis acid meets a base such as NH3 or H2O, the barrier from their complex can be higher by 100 kJ/mol or more."], "members": [{"member": "GaMe3 (X = Me)", "ωB97M-V": 13.3, "PBE0-D3(BJ)": 7.2, "r²SCAN-D4": -6.6, "ωB97M(2)": 17.1, "CCSD(T)": 21.8}, {"member": "GaMe2Cl (X = Cl)", "note": "The saddle lies below the separate reactants, which first bind to each other. In enthalpy the saddle lies below the separate products, so parting those takes more than this barrier.", "ωB97M-V": -5.4, "PBE0-D3(BJ)": -5.4, "r²SCAN-D4": -18.4, "ωB97M(2)": -3.4, "CCSD(T)": 1.1}], "agreement": {"margin": 4.0, "all methods": {"on_each_member's_sign": {"agree": 0, "disagree": 1, "too_close_to_tell": 1}, "on_each_pair's_order": {"agree": 1, "disagree": 0}}, "PBE0-D3(BJ) against ωB97M-V": {"on_each_member's_sign": {"agree": 2, "disagree": 0}, "on_each_pair's_order": {"agree": 1, "disagree": 0}, "mean_difference": -3.05, "mean_absolute_difference_as_percent_of_the_mean_size": 32.6, "mean_absolute_difference_in_changes_between_members_as_percent_of_their_mean_size": 32.6}, "r²SCAN-D4 against ωB97M-V": {"on_each_member's_sign": {"agree": 1, "disagree": 1}, "on_each_pair's_order": {"agree": 1, "disagree": 0}, "mean_difference": -16.4, "mean_absolute_difference_as_percent_of_the_mean_size": 175.9, "mean_absolute_difference_in_changes_between_members_as_percent_of_their_mean_size": 36.9}, "ωB97M(2) against ωB97M-V": {"on_each_member's_sign": {"agree": 1, "disagree": 0, "too_close_to_tell": 1}, "on_each_pair's_order": {"agree": 1, "disagree": 0}, "mean_difference": 2.9, "mean_absolute_difference_as_percent_of_the_mean_size": 31.0, "mean_absolute_difference_in_changes_between_members_as_percent_of_their_mean_size": 9.6}, "CCSD(T) against ωB97M-V": {"on_each_member's_sign": {"agree": 1, "disagree": 0, "too_close_to_tell": 1}, "on_each_pair's_order": {"agree": 1, "disagree": 0}, "mean_difference": 7.5, "mean_absolute_difference_as_percent_of_the_mean_size": 80.2, "mean_absolute_difference_in_changes_between_members_as_percent_of_their_mean_size": 10.7}}}]}